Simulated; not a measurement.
{"formula": "HoPtSi", "space_group": "Pnma", "property": "phonon-limited electrical resistivity", "method": {"name": "Harmonic phonons and their coupling to the electrons by linear response in r²SCAN, without spin–orbit coupling, and then the Boltzmann equation, whose result our own script scales to the converged plasma energy", "program": "our DFT code", "known_error": "In our tests it gave 0.35 to 1.6 times the measured resistivities of 37 compounds, and typically 0.85 times, but no crystal in those tests has 4f moments."}, "notes": ["The mesh of phonons stands for a supercell 11 Å wide. The electrons' smearing of 0.4 eV, with which the phonons were calculated, can hide a weak charge-density wave. For the sums over the Fermi surface, the phonons and their coupling were interpolated onto a much denser mesh.", "The resistivity that is given without an axis is the inverse of the conductivity's mean over directions, the mean free path is a mean too, and the plasma energy a root mean square.", "The mean free path isn't scaled to the converged plasma energy, and its convergence with the mesh for the Fermi surface wasn't checked. With an eighth of the points on the mesh for the Fermi surface, the resistivity comes out within 1%, and the wire's differs by under 1%. The full mesh's density of states is within 3% of the converged one. The phonons' own mesh wasn't refined. At q = (0, 0, 0.5), q = (0, 0.5, 0.5), q = (0.5, 0, 0.5) and q = (0.5, 0.5, 0.5) in the reciprocal axes of the cell that is given, where a distortion would double the primitive cell, the phonons are merely interpolated, so an instability there could be missed.", "The 4f moments of Ho, which would scatter the carriers too, are left out. Spin–orbit coupling is left out, which may matter with Pt.", "In our tests on 20 superconductors, λ in r²SCAN was typically 1.5 times the value inferred from experiment.", "The remaining notes are on the crystal's structure and ground state.", "A real form can lie above another if it is made at high pressure or temperature. DFT can also misrank two forms, as r²SCAN puts rutile above anatase, and hcp Co above bcc.", "Ho is calculated as trivalent, with its 4f electrons held in the core, so their moment and levels are left out. Its PAW file is pslibrary's, regenerated with an added f projector that was set by agreement with VASP.", "The ground state's values with spin–orbit coupling are our DFT code's without it, plus the changes that VASP finds in r²SCAN, since our DFT code can't add it with our PAW files that hold 4f electrons in the core."], "values": {"resistivity_300K_microohm_cm": 32, "resistivity_by_axis_300K_microohm_cm": {"a": 49, "b": 22, "c": 37}, "resistivity_rise_300K_percent_per_K": 0.36, "resistivity_77K_microohm_cm": 5.8, "resistivity_of_8nm_wire_along_best_of_three_axes_300K_microohm_cm": 33, "current_weighted_mean_free_path_300K_nm": 6.2, "drude_lifetime_300K_fs": 8.5, "electronic_thermal_conductivity_by_wiedemann_franz_300K_W_per_m_K": 23, "plasma_energy_eV": 4.2, "plasma_energy_by_axis_eV": {"a": 3.5, "b": 5.1, "c": 3.9}, "root_mean_square_fermi_speed_1e6_m_per_s": 0.56, "states_of_both_spins_at_fermi_level_per_eV_per_atom": 0.39, "electron_phonon_coupling_lambda": 0.5, "transport_electron_phonon_coupling": 0.51, "phonon_energy_below_which_half_of_the_transport_coupling_lies_meV": 12, "phonon_energy_below_which_half_of_the_resistivity_at_77K_lies_meV": 11}, "structure": {"cell": {"a": 6.96, "b": 4.258, "c": 7.412}, "sites": [["Ho", "4c", 0.0038, 0.25, 0.2013], ["Pt", "4c", 0.2998, 0.25, 0.915], ["Si", "4c", 0.1868, 0.25, 0.5882]], "relaxed_in": "r²SCAN", "starting_structure": "a calculated one from the Materials Project"}, "ground_state": {"method": "r²SCAN", "program": "our DFT code", "energy_above_hull_meV_per_atom": 8, "magnetic_order_without_4f_moments": "none"}, "notes_on_the_results": {"notes": ["In μΩ cm, the resistivity is 1207 times the transport coupling, λ_tr, over the square of the plasma energy in eV, times 0.96 for how fully 300 K excites the phonons, and times 0.98 for the rest: the current favours the states that scatter least, and the bands change within kT of the Fermi level. The rise with temperature and the value at 77 K are by Ziman's formula, which at 77 K lay 10 to 80% above the full Boltzmann equation in our tests.", "The wire is a square one along b, the best of three directions at right angles, whose walls scatter every electron diffusely. Wires in other directions may differ: in our two tests on cubic metals, they gave up to 7% more in NiAl, and about twice as much in ReO₃.", "The remaining notes are on the crystal's structure and ground state.", "The crystal lies 8 meV per atom above another structure of this formula, one from Alexandria in space group Imm2."]}, "run_times": {"this_property": ["Our DFT code, r²SCAN single point, 2 runs (12 atoms): 13 s (54 k-points) and 30 s (400 k-points) on 4 vCPUs (Intel Xeon).", "Our DFT code, r²SCAN relaxation (12 atoms, 168 k-points, 4 steps): 5 s on 16 vCPUs (AMD EPYC).", "Our DFT code, r²SCAN DFPT electron–phonon coupling with its ground state, Boltzmann resistivity and Eliashberg equations (12 atoms, 216 k-points, 8-point q-mesh, 4,096-point fine k- and q-mesh): 54 min on 60 vCPUs (Intel Xeon).", "Together these used 54 vCPU-hours."]}}